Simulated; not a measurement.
{"title": "Co-reactant's ligand exchange, on α-cristobalite SiO₂(101) with 4.9 single silanols per nm²: first MnCp₂ binds at O–H and loses Cp as CpH; and in this step NH₃ replaces the grafted group's Cp with NH₂, releasing CpH", "sort": "co-reactant's ligand exchange", "process": "Steps of this sort occur in a co-reactant's half-cycle of atomic layer deposition. These molecules and this surface are one of many combinations that were calculated for comparison, and need not be a working process.", "equation": "O–Mn(C₅H₅)* + NH₃ → O–Mn(NH₂)* + CpH", "notation": "A star marks what is bound to the surface. The atoms before a grafted atom count the surface's hydrogens that its ligands have taken, and it may be bonded to more. Cp is cyclopentadienyl.", "surface": "α-cristobalite SiO₂(101) with 4.9 single silanols per nm², carrying the product of O–H* + MnCp₂ → O–Mn(C₅H₅)* + CpH. Its Mn atom is bonded to one O and one OH of the face's own", "molecules": ["MnCp₂, bis(cyclopentadienyl)manganese", "NH₃, ammonia", "CpH, cyclopentadiene"], "series": [{"series": "on α-cristobalite SiO₂(101) with 4.9 single silanols per nm²: first M(C₅H₅)₂ binds at O–H and loses Cp as CpH; and in this step NH₃ replaces the grafted group's Cp with NH₂, releasing CpH", "what_changes": "the central atom M", "here": "Mn"}, {"series": "on α-cristobalite SiO₂(101) with 4.9 single silanols per nm²: first MnL₂ binds at O–H and loses L as HL; and in this step NH₃ replaces the grafted group's L with NH₂, releasing HL", "what_changes": "the ligand L", "here": "Cp"}, {"series": "on α-cristobalite SiO₂(101) with 4.9 single silanols per nm²: first MnCp₂ binds at O–H and loses Cp as CpH; and in this step HY replaces the grafted group's Cp with Y, releasing CpH", "what_changes": "the molecule HY", "here": "NH₃"}], "method": {"slab": "The slab was cut from the bulk crystal, with two sheets of tetrahedra. Its lowest layers are held at the bulk's places, and their cut bonds are capped with H. Its top was annealed with the learned potential PET-MAD-S 1.6, and r²SCAN+rVV10 then chose among several forms. The cell has r²SCAN+rVV10's own lattice constants. For this record DFT relaxed all but the 40 held atoms of the slab's 122 (MnSi₃₂C₅H₂₀O₆₄), in a periodic cell of 12.86 by 12.86 Å at 99° (1.63 nm²) that is 25 Å high.", "dft": "Plane-wave PAW DFT in our DFT code, with a cutoff of 540 eV (around which the plane waves fade out), the Γ point alone, Gaussian smearing of 0.01 eV and a dipole correction. Each gas is one molecule in a box, at the same cutoff. Structures were converged on r²SCAN+rVV10's own forces, to 0.03 eV/Å unless a doubt says otherwise, by our optimiser, in which a learned potential only chooses the next point. Each energy is then a single point with a search for lower electronic states, magnetic ones included. The values in HSE06-D3(BJ), rev-vdW-DF2, RPBE and ωB97M-V are such single points on r²SCAN+rVV10's structures, and not those methods' own minima or saddles. RPBE has no dispersion term, so can put a state that dispersion binds, as it does a large adsorbed molecule, far too high.", "search": "Paths were searched with the potential PET-MAD (PET-MAD-S 1.6, learned from r²SCAN without spin), with D3(BJ) added. From 4 choices of reacting atoms it relaxed 206 poses with the bonds half made, tried to climb from 25 of them to saddles, and drove the bonds from 20 other starts, and found 25 paths, repeats included. The choices were of these sorts: at the grafted Mn, with the molecule's hydrogen going straight to the C₅H₅; at the grafted Mn, with the molecule's proton passed on by an OH bonded to one Mn and one Si. A second learned potential made 132 further searches for saddles and relaxed 200 poses of the adsorbed gas. 6 of the lowest paths were then tried in DFT. The record gives one that runs downhill from the gas if there is one, and otherwise the lowest, preferring those without side reactions. Each saddle has a negative curvature in DFT, and was followed down on both sides. A lower path, or another reaction altogether, may exist. Any barrier between the gas and the path's start wasn't searched for in DFT.", "zero_point_terms": "They are harmonic, from the vibrations of 15 atoms at and around the reacting bonds, with all the others held. Each is for r²SCAN+rVV10's own states, and needn't suit a method whose value is between others.", "warnings": "The optimiser's points go through the program's interface for dynamics, which can warn of a trajectory's energy whenever the search jumps to an unrelated structure. A real change of electronic state at a given structure shows against its single point, and is then listed as a doubt."}, "known_errors": ["This sort of step missed our check against measurements. Against 4 measured apparent activation energies, of silanes with silica's OH and of water with Al–CH₃, with zero-point terms added, r²SCAN+rVV10 was off by 0.27 eV on average (31% of their mean size), and too low in 2. On the same structures the error was 0.26 eV (30%) in HSE06-D3(BJ), 0.28 eV (33%) in rev-vdW-DF2, 0.48 eV (56%) in RPBE. Of 5 differences over 0.3 eV between those cases, r²SCAN+rVV10 had the right sign in 3, and was off by 0.45 eV (55%) on average. One reference was measured in supercritical CO₂, and one is our slope through two measured rates. No barrier of a metal precursor, or on a nitride, was checked. As a rough test of energies, one molecule's ligand exchanges in r²SCAN+rVV10 released this share of a whole cycle's measured heat, which includes the film's condensation: 72% for Al₂O₃.", "In 97 random steps of this kind, searched with one potential, a second search with twice the tries found a path more than 0.1 eV lower, or one with no barrier, in 16, where barriers averaged 0.9 eV. Three slower ones hadn't ended, and neither search can find a mechanism that wasn't among its routes.", "On our structures, mostly of non-metals, VASP's single points repeated 133 of r²SCAN+rVV10's barriers to 0.008 eV on average (1% of their mean size), and 159 reaction energies to 0.012 eV (1%). A finer k-mesh moved such values by under 0.01 eV on average (under 1%), and by 0.17 eV at most.", "Energies are electronic ones, extrapolated to no smearing, with no zero-point, thermal or entropy terms and no spin–orbit coupling. They hold for this slab and coverage, and the slab's size wasn't varied for this case."], "reacting_bonds": {"site_and_mechanism": "at the grafted Mn, with the molecule's hydrogen going straight to the C₅H₅", "bonds_to_form": ["H124–C113", "Mn112–N123"], "bonds_to_break": ["N123–H124"], "bonds_free_to_break_or_stay": ["Mn112–C113", "Mn112–C114", "Mn112–C115", "Mn112–C116", "Mn112–C117"]}, "outcome": "One saddle was found on the path. The path's largest rise is from intermediate 1 to the products apart.", "values": [{"quantity": "barrier", "definition": "The energy of the saddle less that of intermediate 1.", "eV": {"r²SCAN+rVV10": 1.31, "HSE06-D3(BJ)": 1.38, "rev-vdW-DF2": 1.22, "RPBE": 1.09, "ωB97M-V": 1.59}, "agreement": "The slab's 4 methods with dispersion span 0.37 eV, or 28% of r²SCAN+rVV10's value.", "zero_point_term_to_add_eV": {"r²SCAN+rVV10": -0.15}}, {"quantity": "saddle's energy from the gas", "definition": "The energy of the saddle less that of the reactants apart. It's negative where the saddle lies below the gas's level.", "eV": {"r²SCAN+rVV10": 0.31, "HSE06-D3(BJ)": 0.39, "rev-vdW-DF2": 0.34, "RPBE": 0.71, "ωB97M-V": 0.56}, "agreement": "The slab's 4 methods with dispersion agree on the sign, and span 0.25 eV, or 81% of r²SCAN+rVV10's value. RPBE, without dispersion, has the same sign as r²SCAN+rVV10.", "zero_point_term_to_add_eV": {"r²SCAN+rVV10": -0.05}}, {"quantity": "reverse barrier", "definition": "The energy of the saddle less that of the path's end.", "eV": {"r²SCAN+rVV10": 0.5, "HSE06-D3(BJ)": 0.51, "rev-vdW-DF2": 0.56, "RPBE": 0.5, "ωB97M-V": 0.63}, "agreement": "The slab's 4 methods with dispersion span 0.13 eV, or 26% of r²SCAN+rVV10's value.", "zero_point_term_to_add_eV": {"r²SCAN+rVV10": -0.12}}, {"quantity": "largest rise", "definition": "Each method's own largest rise from one state to a later one, between the reactants and the products, among the states that it calculated. In r²SCAN+rVV10 it's from intermediate 1 to the products apart.", "eV": {"r²SCAN+rVV10": 1.5, "HSE06-D3(BJ)": 1.49, "rev-vdW-DF2": 1.29, "RPBE": 1.09, "ωB97M-V": 1.62}, "agreement": "The slab's 4 methods with dispersion span 0.33 eV, or 22% of r²SCAN+rVV10's value.", "zero_point_term_to_add_eV": {"r²SCAN+rVV10": -0.07}}, {"quantity": "adsorption energy", "definition": "The energy of intermediate 1 less that of the reactants apart. It's negative where the gas binds, before it reacts. Only places near the reacting sites were searched.", "eV": {"r²SCAN+rVV10": -0.99, "HSE06-D3(BJ)": -0.98, "rev-vdW-DF2": -0.87, "RPBE": -0.38, "ωB97M-V": -1.03}, "agreement": "The slab's 4 methods with dispersion agree on the sign, and span 0.16 eV, or 16% of r²SCAN+rVV10's value. RPBE, without dispersion, has the same sign as r²SCAN+rVV10.", "zero_point_term_to_add_eV": {"r²SCAN+rVV10": 0.1}}, {"quantity": "reaction energy", "definition": "The energy of the products apart less that of the reactants apart. It's negative where the step releases energy. The surface after was relaxed from this path's end, and may not be in its lowest form.", "eV": {"r²SCAN+rVV10": 0.51, "HSE06-D3(BJ)": 0.51, "rev-vdW-DF2": 0.42, "RPBE": 0.36, "ωB97M-V": 0.58}, "agreement": "The slab's 4 methods with dispersion agree on the sign, and span 0.16 eV, or 31% of r²SCAN+rVV10's value. RPBE, without dispersion, has the same sign as r²SCAN+rVV10.", "zero_point_term_to_add_eV": {"r²SCAN+rVV10": 0.03}}, {"quantity": "reaction energy before anything leaves", "definition": "The energy of the path's end less that of the reactants apart.", "eV": {"r²SCAN+rVV10": -0.19, "HSE06-D3(BJ)": -0.12, "rev-vdW-DF2": -0.21, "RPBE": 0.21, "ωB97M-V": -0.07}, "agreement": "The slab's 4 methods with dispersion agree on the sign, and span 0.14 eV, or 74% of r²SCAN+rVV10's value. RPBE, without dispersion, has the opposite sign to r²SCAN+rVV10.", "zero_point_term_to_add_eV": {"r²SCAN+rVV10": 0.07}}, {"quantity": "desorption energy of what leaves", "definition": "The energy of the products apart less that of the path's end. It includes the surface's relaxation afterwards, and no barrier to it was searched for.", "eV": {"r²SCAN+rVV10": 0.7, "HSE06-D3(BJ)": 0.63, "rev-vdW-DF2": 0.63, "RPBE": 0.15, "ωB97M-V": 0.65}, "agreement": "The slab's 4 methods with dispersion agree on the sign, and span 0.07 eV, or 10% of r²SCAN+rVV10's value. RPBE, without dispersion, has the same sign as r²SCAN+rVV10.", "zero_point_term_to_add_eV": {"r²SCAN+rVV10": -0.04}}], "rate_constants": {"about": "log₁₀ of rates in s⁻¹ over one saddle at one site, by harmonic transition-state theory. Each takes its method's energies, and r²SCAN+rVV10's quantum vibrations of the atoms that the zero-point terms cover, with those under 50 cm⁻¹ raised to that. The spread is that of the methods with dispersion. It isn't the whole error, since tunnelling, other paths, anharmonic motion and the other atoms' entropy are left out. None is given where a barrier is too low for the theory, or from a molecule that the method binds by under 3kT. They haven't been checked against measurements, and aren't rates of growth or etching.", "tables": [{"of": "From the gas over the saddle. It's for a free site and an ideal gas at 1 Torr, and holds while adsorbed molecules mostly desorb again. None is given where they would mostly fill the site. The products lie above this saddle, so the whole step can be far slower.", "rates": [{"celsius": 200, "log10_per_second": {"r²SCAN+rVV10": -0.7, "HSE06-D3(BJ)": -1.5, "rev-vdW-DF2": -1.0, "RPBE": -4.9, "ωB97M-V": -3.4}, "spread_in_decades": 2.7}, {"celsius": 300, "log10_per_second": {"r²SCAN+rVV10": -0.2, "HSE06-D3(BJ)": -0.9, "rev-vdW-DF2": -0.5, "RPBE": -3.7, "ωB97M-V": -2.4}, "spread_in_decades": 2.2}, {"celsius": 400, "log10_per_second": {"r²SCAN+rVV10": 0.2, "HSE06-D3(BJ)": -0.4, "rev-vdW-DF2": -0.1, "RPBE": -2.8, "ωB97M-V": -1.7}, "spread_in_decades": 1.9}]}, {"of": "From intermediate 1 over the saddle. The molecule can desorb instead, so this doesn't rank gases by how readily they react. The products lie above this saddle, so the whole step can be far slower.", "rates": [{"celsius": 100, "log10_per_second": {"r²SCAN+rVV10": -3.5, "HSE06-D3(BJ)": -4.4, "rev-vdW-DF2": -2.2, "RPBE": -0.5, "ωB97M-V": -7.4}, "spread_in_decades": 5.2}, {"celsius": 200, "log10_per_second": {"r²SCAN+rVV10": -0.2, "HSE06-D3(BJ)": -0.9, "rev-vdW-DF2": 0.8, "RPBE": 2.1, "ωB97M-V": -3.3}, "spread_in_decades": 4.1}, {"celsius": 300, "log10_per_second": {"r²SCAN+rVV10": 2.0, "HSE06-D3(BJ)": 1.4, "rev-vdW-DF2": 2.8, "RPBE": 3.9, "ωB97M-V": -0.6}, "spread_in_decades": 3.4}, {"celsius": 400, "log10_per_second": {"r²SCAN+rVV10": 3.5, "HSE06-D3(BJ)": 3.0, "rev-vdW-DF2": 4.2, "RPBE": 5.1, "ωB97M-V": 1.3}, "spread_in_decades": 2.9}]}, {"of": "Backwards from the path's end over the saddle. The molecule can desorb instead, so this doesn't rank gases by how readily they react.", "rates": [{"celsius": 100, "log10_per_second": {"r²SCAN+rVV10": 7.4, "HSE06-D3(BJ)": 7.3, "rev-vdW-DF2": 6.7, "RPBE": 7.4, "ωB97M-V": 5.7}, "spread_in_decades": 1.7}, {"celsius": 200, "log10_per_second": {"r²SCAN+rVV10": 8.6, "HSE06-D3(BJ)": 8.4, "rev-vdW-DF2": 8.0, "RPBE": null, "ωB97M-V": 7.2}, "spread_in_decades": 1.4}, {"celsius": 300, "log10_per_second": {"r²SCAN+rVV10": 9.3, "HSE06-D3(BJ)": 9.2, "rev-vdW-DF2": 8.8, "RPBE": null, "ωB97M-V": 8.2}, "spread_in_decades": 1.1}, {"celsius": 400, "log10_per_second": {"r²SCAN+rVV10": 9.8, "HSE06-D3(BJ)": 9.7, "rev-vdW-DF2": 9.4, "RPBE": null, "ωB97M-V": 8.9}, "spread_in_decades": 0.9}]}]}, "notes": ["The path was built on another form of the surface, to which the potential relaxed it. In DFT that lies 0.06 eV above the prepared one, whose place it takes as the reference.", "Where two minima follow each other on the path, the saddle between them wasn't located. They can differ in conformation or in bonding.", "A separate search over sites and conformers found no product of this equation alone that lies more than 0.05 eV below this path's."], "states": {"about": "All of these are r²SCAN+rVV10's, unless a key names another method. An atom's number is its place in the cell, and a bonded neighbour is any atom within about 1.3 times the sum of the covalent radii, which at a saddle can be a mere contact. Energies count from the surface before the step, with any arriving gas far away. An imaginary wavenumber is from DFT's curvature along a direction that the optimiser's model gave, so its size is a lower limit. Stiff vibrations are the harmonic ones above 1300 cm⁻¹, of the atoms around the reacting bonds alone. Atoms' moments are Hirshfeld's. A slab's gap and edges are those of the whole thin slab at its k-points, surface states and underside included, so they aren't the material's own. Where a molecule has no bound empty level, its LUMO is a state of its box. The dipole is the whole cell's, and is positive where its positive end is on top.", "in_order": [{"state": "the surface before the step", "is": "a minimum", "lengths_Å": {"Mn112–C113": 2.31, "Mn112–C114": 2.38, "Mn112–C115": 2.42, "Mn112–C116": 2.36, "Mn112–C117": 2.29}, "bonded_neighbours_Å": {"Mn112": "O98 1.92, C117 2.29, C113 2.31, C116 2.36, C114 2.38, C115 2.42", "C113": "H118 1.08, C114 1.42, C117 1.42, Mn112 2.31", "C114": "H119 1.08, C115 1.42, C113 1.42, Mn112 2.38", "C115": "H120 1.08, C116 1.41, C114 1.42, Mn112 2.42", "C116": "H121 1.08, C115 1.41, C117 1.42, Mn112 2.36", "C117": "H122 1.08, C113 1.42, C116 1.42, Mn112 2.29"}, "bader_charges_e": {"Mn112": 1.38, "C113": -0.16, "C114": -0.15, "C115": -0.12, "C116": -0.16, "C117": -0.18}, "moments_muB": {"cell": 5.0, "Mn112": 4.52}, "gap_eV": {"r²SCAN+rVV10": 2.42, "HSE06-D3(BJ)": 3.78}, "band_edges_from_the_vacuum_eV": {"r²SCAN+rVV10": {"highest_filled": -4.8, "lowest_empty": -2.38}, "HSE06-D3(BJ)": {"highest_filled": -5.55, "lowest_empty": -1.77}}, "dipole_e_Å": -0.07}, {"state": "the arriving gas", "is": "a molecule of NH₃", "lengths_Å": {"N123–H124": 1.01}, "stiff_vibrations_per_cm": [1670, 1671, 3475, 3592, 3594], "bonded_neighbours_Å": {"N123": "H126 1.01, H124 1.01, H125 1.01", "H124": "N123 1.01"}, "bader_charges_e": {"N123": -1.05, "H124": 0.35}, "homo_lumo_gap_eV": {"r²SCAN+rVV10": 6.23, "HSE06-D3(BJ)": 6.76}}, {"state": "the path's start", "is": "a minimum", "energy_eV": -0.97, "lengths_Å": {"H124–C113": 3.61, "Mn112–N123": 2.24, "N123–H124": 1.01, "Mn112–C113": 2.43, "Mn112–C114": 2.43, "Mn112–C115": 2.42, "Mn112–C116": 2.39, "Mn112–C117": 2.4}}, {"state": "intermediate 1", "is": "a minimum", "energy_eV": -0.99, "lengths_Å": {"H124–C113": 3.08, "Mn112–N123": 2.22, "N123–H124": 1.01, "Mn112–C113": 2.48, "Mn112–C114": 2.46, "Mn112–C115": 2.41, "Mn112–C116": 2.37, "Mn112–C117": 2.41}, "bonded_neighbours_Å": {"Mn112": "O98 2.01, N123 2.22, C116 2.37, C117 2.41, C115 2.41, C114 2.46", "C113": "H118 1.08, C117 1.42, C114 1.42", "C114": "H119 1.08, C113 1.42, C115 1.42, Mn112 2.46", "C115": "H120 1.08, C116 1.42, C114 1.42, Mn112 2.41", "C116": "H121 1.08, C115 1.42, C117 1.42, Mn112 2.37", "C117": "H122 1.08, C113 1.42, C116 1.42, Mn112 2.41", "N123": "H124 1.01, H125 1.01, H126 1.02, Mn112 2.22", "H124": "N123 1.01"}, "bader_charges_e": {"Mn112": 1.41, "C113": -0.14, "C114": -0.15, "C115": -0.14, "C116": -0.16, "C117": -0.16, "N123": -1.15, "H124": 0.39}, "moments_muB": {"cell": 5.0, "Mn112": 4.49}, "gap_eV": {"r²SCAN+rVV10": 2.52, "HSE06-D3(BJ)": 3.51}, "dipole_e_Å": 0.15}, {"state": "the saddle", "is": "a saddle", "energy_eV": 0.31, "lengths_Å": {"H124–C113": 1.29, "Mn112–N123": 2.04, "N123–H124": 1.54, "Mn112–C113": 3.08, "Mn112–C114": 2.99, "Mn112–C115": 2.52, "Mn112–C116": 2.4, "Mn112–C117": 2.81}, "angles_deg": {"N123–H124–C113": 163, "Mn112–C113–H124": 49, "H124–N123–Mn112": 84, "C113–Mn112–N123": 63, "C114–Mn112–N123": 75, "C115–Mn112–N123": 102, "C116–Mn112–N123": 110, "C117–Mn112–N123": 83}, "imaginary_wavenumber_per_cm": 794, "bonded_neighbours_Å": {"Mn112": "O98 1.90, O104 2.29, N123 2.04, C116 2.40", "C113": "H118 1.08, H124 1.29, C117 1.45, C114 1.45", "C114": "H119 1.08, C115 1.38, C113 1.45", "C115": "H120 1.08, C114 1.38, C116 1.45", "C116": "H121 1.08, C117 1.38, C115 1.45, Mn112 2.40", "C117": "H122 1.08, C116 1.38, C113 1.45", "N123": "H126 1.01, H125 1.01, Mn112 2.04", "H124": "C113 1.29"}, "bader_charges_e": {"Mn112": 1.46, "C113": -0.16, "C114": -0.06, "C115": -0.13, "C116": -0.18, "C117": -0.07, "N123": -1.27, "H124": 0.3}, "moments_muB": {"cell": 5.0, "Mn112": 4.51, "O98": 0.11}, "gap_eV": {"r²SCAN+rVV10": 3.4, "HSE06-D3(BJ)": 4.59}, "dipole_e_Å": 0.31}, {"state": "the path's end", "is": "a minimum", "energy_eV": -0.19, "lengths_Å": {"H124–C113": 1.09, "Mn112–N123": 2.0, "N123–H124": 3.08, "Mn112–C113": 3.14, "Mn112–C114": 3.26, "Mn112–C115": 2.89, "Mn112–C116": 2.4, "Mn112–C117": 2.51}, "bonded_neighbours_Å": {"Mn112": "O98 1.90, O104 2.27, N123 2.00, C116 2.40", "C113": "H124 1.09, H118 1.10, C114 1.50, C117 1.50", "C114": "H119 1.08, C115 1.35, C113 1.50", "C115": "H120 1.08, C114 1.35, C116 1.46", "C116": "H121 1.08, C117 1.37, C115 1.46, Mn112 2.40", "C117": "H122 1.08, C116 1.37, C113 1.50", "N123": "H126 1.02, H125 1.02, Mn112 2.00", "H124": "C113 1.09"}, "bader_charges_e": {"Mn112": 1.46, "C113": 0.01, "C114": -0.05, "C115": -0.03, "C116": -0.13, "C117": -0.13, "N123": -1.28, "H124": 0.04}, "moments_muB": {"cell": 5.0, "Mn112": 4.48, "O98": 0.12}, "gap_eV": {"r²SCAN+rVV10": 2.23, "HSE06-D3(BJ)": 3.53}, "dipole_e_Å": 0.84}, {"state": "the surface after the step", "is": "a minimum", "lengths_Å": {"Mn112–N123": 1.97}, "stiff_vibrations_per_cm": [1561, 3494, 3574], "bonded_neighbours_Å": {"Mn112": "O98 1.88, O104 2.31, N123 1.97", "N123": "H126 1.01, H125 1.01, Mn112 1.97"}, "bader_charges_e": {"Mn112": 1.44, "N123": -1.31}, "moments_muB": {"cell": 5.0, "Mn112": 4.64, "O98": 0.11}, "gap_eV": {"r²SCAN+rVV10": 3.5, "HSE06-D3(BJ)": 4.95}, "band_edges_from_the_vacuum_eV": {"r²SCAN+rVV10": {"highest_filled": -5.59, "lowest_empty": -2.09}, "HSE06-D3(BJ)": {"highest_filled": -6.52, "lowest_empty": -1.57}}, "dipole_e_Å": 0.21}, {"state": "the leaving gas", "is": "a molecule of C₅H₆", "lengths_Å": {"H124–C113": 1.1}, "bonded_neighbours_Å": {"C113": "H124 1.10, H118 1.10, C117 1.49, C114 1.50", "C114": "H119 1.08, C115 1.35, C113 1.50", "C115": "H120 1.08, C114 1.35, C116 1.46", "C116": "H121 1.08, C117 1.35, C115 1.46", "C117": "H122 1.08, C116 1.35, C113 1.49", "H124": "C113 1.10"}, "bader_charges_e": {"C113": 0.02, "C114": -0.05, "C115": -0.04, "C116": -0.04, "C117": -0.05, "H124": 0.03}, "homo_lumo_gap_eV": {"r²SCAN+rVV10": 4.15, "HSE06-D3(BJ)": 5.0}}]}, "structures": {"about": "Positions in Å of the reacting groups and the atoms that hold them, with the vacuum along +z. The slab is periodic in its plane, so two bonded atoms may be printed a cell apart. The minima and saddles are r²SCAN+rVV10's.", "the path's start": "O98 1.35 11.63 13.73; O104 4.70 11.49 14.13; Mn112 2.60 11.33 15.26; C113 3.05 10.58 17.53; C114 1.65 10.47 17.33; C115 1.43 9.49 16.32; C116 2.70 9.02 15.89; C117 3.70 9.70 16.64; H118 3.53 11.22 18.26; H119 0.88 11.01 17.87; H120 0.48 9.18 15.93; H121 2.87 8.27 15.14; H122 4.76 9.53 16.57; N123 3.13 13.43 15.79; H124 2.41 13.92 16.32; H125 3.98 13.45 16.34; H126 3.28 14.01 14.96", "the saddle": "O98 1.35 11.27 13.85; O104 4.71 11.59 14.16; Mn112 2.64 11.77 15.14; C113 3.36 11.60 18.13; C114 1.99 11.14 17.99; C115 1.94 10.20 16.98; C116 3.29 9.94 16.54; C117 4.15 10.73 17.28; H118 3.74 12.01 19.06; H119 1.13 11.56 18.51; H120 1.05 9.72 16.60; H121 3.58 9.19 15.81; H122 5.22 10.77 17.19; N123 2.89 13.53 16.15; H124 3.26 12.61 17.34; H125 3.69 14.14 15.99; H126 2.19 14.07 16.64", "the path's end": "O98 1.37 11.24 13.87; O104 4.73 11.51 14.12; Mn112 2.71 11.81 15.10; C113 2.87 10.90 18.10; C114 1.48 10.42 17.78; C115 1.50 9.69 16.65; C116 2.87 9.65 16.13; C117 3.67 10.40 16.94; H118 3.24 10.44 19.02; H119 0.62 10.65 18.39; H120 0.66 9.23 16.16; H121 3.19 9.06 15.28; H122 4.75 10.51 16.86; N123 2.64 13.71 15.73; H124 2.93 11.98 18.26; H125 3.50 14.24 15.64; H126 2.30 13.89 16.66"}, "run_times": ["search for the lowest product with the learned potential PET-MAD and D3(BJ), 2 runs (126 to 133 atoms): 620 to 658 s each on 16 vCPUs (AMD EPYC).", "first guesses at the step's saddles with the learned potential PET-MAD and D3(BJ), 2 runs (126 to 133 atoms): 457 to 484 s each on 16 vCPUs (AMD EPYC).", "relaxations with a learned potential, and not DFT, 3 runs (115 to 126 atoms): 21 to 41 s each on one shared H100.", "checks of the proposed structures with the learned potential PET-MAD and D3(BJ), 3 runs (126 to 133 atoms): 96 to 758 s each on 8 vCPUs (AMD EPYC).", "r²SCAN+rVV10 relaxation in our DFT code, with the learned potential PET-MAD choosing the steps, 23 runs (112 to 126 atoms): 32 to 1,794 s each on 16 vCPUs (AMD EPYC, Intel Xeon).", "r²SCAN+rVV10 single point in our DFT code, with a search for lower electronic states, 27 runs (112 to 126 atoms): 43 to 682 s each on 16 vCPUs (AMD EPYC, AMD EPYC 9755, Intel Xeon, Intel Xeon 6975P-C, Intel Xeon Platinum 8488C).", "r²SCAN+rVV10 relaxation of a molecule in our DFT code, with the learned potential PET-MAD choosing the steps (21 atoms): 419 s on 16 vCPUs (AMD EPYC).", "r²SCAN+rVV10 single point of a molecule in our DFT code, with a search for lower electronic states (21 atoms): 56 s on 16 vCPUs (AMD EPYC).", "search for the step's paths with the learned potential PET-MAD and D3(BJ) (126 atoms): 6,565 s on 16 vCPUs (AMD EPYC).", "searches for saddles and their ends with a learned potential, and not DFT, 3 runs (126 atoms): 20 to 301 s each on one shared H100.", "turning groups about their bonds, with no energies: 3 s on 4 vCPUs (AMD EPYC).", "r²SCAN+rVV10 relaxation of a molecule in our DFT code, with the learned potential PET-MAD choosing the steps, 3 runs (4 to 11 atoms): 14 to 86 s each on 8 vCPUs (AMD EPYC, Intel Xeon).", "r²SCAN+rVV10 single point of a molecule in our DFT code, with a search for lower electronic states, 3 runs (4 to 11 atoms): 18 to 143 s each on 8 vCPUs (AMD EPYC, Intel Xeon).", "r²SCAN+rVV10 search for saddles and their ends in our DFT code, with the learned potential PET-MAD choosing the steps (126 atoms): 34,057 s on 16 vCPUs (Intel Xeon).", "rev-vdW-DF2 single point of a molecule in our DFT code, with a search for lower electronic states, 2 runs (4 to 11 atoms): 10 to 17 s each on 8 vCPUs (AMD EPYC).", "RPBE single point of a molecule in our DFT code, with a search for lower electronic states, 2 runs (4 to 11 atoms): 6 to 10 s each on 8 vCPUs (AMD EPYC).", "HSE06-D3(BJ) single point of a molecule in our DFT code, with a search for lower electronic states, 2 runs (4 to 11 atoms): 11 to 42 s each on 8 vCPUs (AMD EPYC, AMD EPYC 9755).", "ωB97M-V single point of a molecule in our DFT code, with a search for lower electronic states, 2 runs (4 to 11 atoms): 31 to 105 s each on 8 vCPUs (AMD EPYC, AMD EPYC 9755).", "rev-vdW-DF2 single point in our DFT code, with a search for lower electronic states (122 atoms): 109 s on 16 vCPUs (Intel Xeon).", "RPBE single point in our DFT code, with a search for lower electronic states (122 atoms): 138 s on 16 vCPUs (Intel Xeon).", "HSE06-D3(BJ) single point in our DFT code, with a search for lower electronic states (122 atoms): 16 s on one H100.", "ωB97M-V single point in our DFT code, with a search for lower electronic states (122 atoms): 55 s on one H100.", "rev-vdW-DF2 single points on 4 structures in our DFT code, with a search for lower electronic states (126 atoms): 666 s on 16 vCPUs (Intel Xeon).", "RPBE single points on 4 structures in our DFT code, with a search for lower electronic states (126 atoms): 638 s on 16 vCPUs (Intel Xeon).", "HSE06-D3(BJ) single points on 4 structures in our DFT code, with a search for lower electronic states (126 atoms): 68 s on one H100.", "ωB97M-V single points on 4 structures in our DFT code, with a search for lower electronic states (126 atoms): 170 s on one H100.", "r²SCAN+rVV10 force constants by finite differences in our DFT code, 5 runs (115 to 126 atoms): 743 to 2,475 s each on 16 vCPUs (Intel Xeon, Intel Xeon 6975P-C).", "r²SCAN+rVV10 force constants by finite differences in our DFT code, 2 runs (4 to 11 atoms): 44 to 173 s each on 8 vCPUs (AMD EPYC)."]}